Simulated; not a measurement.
{"formula": "Mg2Ni2In", "space_group": "C2/c", "property": "electric field gradients and quadrupole couplings", "method": {"name": "r²SCAN", "program": "our DFT code", "known_error": "In our tests on 74 crystals, 83 quadrupole couplings of various elements lay typically 10% from the measured ones, and within 25% four times in five, though small ones can be far off."}, "notes": ["The gradients are for atoms at rest. Vzz is the tensor's principal value of largest size. A coupling is the size of eQVzz/h, for the isotope's tabulated quadrupole moment Q (Stone, IAEA, INDC(NDS)-0833, 2021).", "Spin–orbit coupling is left out, which can move the gradients at and beside In. In our tests it moved some heavy elements' by next to nothing, and Bi's in Bi₂Se₃ by over half.", "The gradient at Ni is less sure than the known error says. In our repeats of gradients over 0.3 × 10²¹ V/m² that passed our other checks, our DFT code's and VASP's sizes differed by over a quarter at 17 of 48 sites of Ni and 12 of 44 of Ir, against 4% of all others."], "caution": "Some of these results are doubtful; see the notes after them.", "values": {"sites": {"Mg": {"Vzz_1e21_V_per_m2": 1.09, "asymmetry": 0.6, "isotope": "25Mg", "quadrupole_coupling_size_MHz": 5.23, "highest_NQR_line_MHz": 1.48}, "Ni": {"Vzz_1e21_V_per_m2": -1.26, "asymmetry": 0.51, "isotope": "61Ni", "quadrupole_coupling_size_MHz": 4.95, "highest_NQR_line_MHz": 2.58}, "In": {"Vzz_1e21_V_per_m2": -14.9, "asymmetry": 0.24, "Vzz_axis": "at 16° to its shortest bond (to Ni)", "isotope": "115In", "quadrupole_coupling_size_MHz": 279, "highest_NQR_line_MHz": 46.2}}}, "structure": {"cell": {"a": 9.232, "b": 4.999, "c": 7.441, "beta": 106.03}, "sites": [["Mg", "8f", 0.1561, 0.1577, 0.1514], ["Ni", "8f", 0.1377, 0.347, 0.5], ["In", "4e", 0, 0.6787, 0.25]], "relaxed_in": "r²SCAN", "starting_structure": "a calculated one from the Alexandria database"}, "ground_state": {"method": "r²SCAN", "program": "our DFT code", "energy_above_hull_meV_per_atom": 53, "magnetic_order": "none"}, "notes_on_the_results": {"notes": ["By Löwdin's projections, In's p orbital along the axis of Vzz holds 1.09 electrons, and the two across it 1.05 each on average. These counts move charge from anions to cations, so they compare only between sites with like neighbours, and to about 0.03 electron. In our tests an imbalance of under 0.2 electron followed the gradient poorly.", "At Mg and Ni, a coarser mesh of k-points may change the gradient by up to a quarter, or by 0.04 × 10²¹ V/m² where it is small."]}, "run_times": {"this_property": ["Our DFT code, r²SCAN single point with electric field gradients, 2 runs (10 atoms): 22 s (1,183 k-points) and 54 s (2,916 k-points) on 16 vCPUs (AMD EPYC).", "Our DFT code, r²SCAN single point (10 atoms, 576 k-points): 20 s on 16 vCPUs (AMD EPYC).", "Together these used 26 vCPU-minutes."]}}